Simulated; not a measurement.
{"formula": "HfMn4Ni15", "space_group": "P4/mmm", "property": "Bader charges", "method": {"name": "r²SCAN, with Bader's analysis of the density", "program": "our DFT code", "known_error": "In our tests on over 100 crystals, our DFT code's and VASP's mean charges of an element differed by 0.01 e in the median, and by about 0.3 e at most, in perchlorates, where our DFT code's match a calculation with all the electrons."}, "notes": ["Sites are numbered by element in the order of the structure's list, and are given only where an element's atoms differ by 0.05 e or more.", "A Bader charge is not an oxidation state: in a salt it's usually smaller, and in an alloy it also counts how the atoms share the space.", "Our own script averages the atoms' charges, and gives any maximum of the density on a bond between two like atoms of a non-metal or metalloid to those atoms.", "Electrons between the atoms, as in an electride, count as an atom's unless the density has a maximum there.", "The values leave out spin–orbit coupling.", "The remaining notes are on the crystal's structure and ground state.", "r²SCAN can give a metal moments that are too large, or that the real one lacks, and can choose the wrong order."], "caution": "The crystal's structure or ground state is in some doubt; see the notes after the results.", "values": {"mean_charges_e": {"Hf": 1.58, "Mn": 0.68, "Ni": -0.29}, "charges_of_unlike_sites_e": {"Ni1": -0.57, "Ni2": -0.23, "Ni3": -0.22, "Ni4": -0.21, "Ni5": -0.37, "Ni6": -0.23}, "mean_basin_volumes_Å3": {"Hf": 11.7, "Mn": 10.1, "Ni": 11.8}}, "structure": {"cell": {"a": 3.59, "c": 17.815}, "sites": [["Hf", "1a", 0, 0, 0], ["Mn", "2g", 0, 0, 0.2062], ["Mn", "2g", 0, 0, 0.4019], ["Ni", "1c", 0.5, 0.5, 0], ["Ni", "2e", 0, 0.5, 0.5], ["Ni", "2h", 0.5, 0.5, 0.2044], ["Ni", "2h", 0.5, 0.5, 0.4017], ["Ni", "4i", 0, 0.5, 0.1068], ["Ni", "4i", 0, 0.5, 0.3036]], "relaxed_in": "r²SCAN", "starting_structure": "a calculated one from the Alexandria database"}, "ground_state": {"method": "r²SCAN", "program": "our DFT code", "energy_above_hull_meV_per_atom": 19, "magnetic_order": "ferromagnetic", "kind_of_order_is_decided_in_this_method": false}, "notes_on_the_results": {"notes": ["The remaining notes are on the crystal's structure and ground state.", "The magnetic order is undecided, since the lowest states are too close to rank with confidence."]}, "run_times": {"this_property": ["Our DFT code, r²SCAN single point with Bader charges (20 atoms, 968 k-points, spin-polarised): 2.1 min on 16 vCPUs (AMD EPYC)."]}}